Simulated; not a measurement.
{"series": "CH3CH(CH3)O* → CH3C(CH3)O* + H*, on the clean faces of conductors", "what_changes": "the face", "about": "These values are gathered from the members' own records, and the series may have further members that aren't given here. A pair of members is compared in the methods that have both. The methods disagree on it if two put it in opposite orders, each by more than any stated margin, and it's otherwise too close to tell if one is within that margin. Signs are counted likewise. A percentage is null where the mean size is within the margin. Agreement between methods doesn't show that they're right.", "quantities": [{"quantity": "the reaction's energy, in eV", "methods_and_checks": ["Plane-wave PAW DFT. rev-vdW-DF2 made the structures and vibrations, from starts that learned potentials proposed, and r²SCAN+rVV10, optB88-vdW and RPBE are single points on those structures. optB88-vdW is close kin to rev-vdW-DF2, so their agreement shows little, and RPBE has no dispersion, so it binds large fragments too weakly. A star marks what is adsorbed. Each fragment is alone in its cell on a clean face, where a film that grows is crowded and rough. Energies are electronic, with no zero-point energy unless they say so. Against 9 binding energies of H, O and small molecules on Ru, Rh and Ir, derived from measurements, the mean absolute error was 0.33 eV (29% of the mean size) in rev-vdW-DF2, 0.49 (43%) in r²SCAN+rVV10, 0.33 (29%) in optB88-vdW and 0.29 (25%) in RPBE. In rev-vdW-DF2, all of them were too strong. RPBE's error is mostly that of NH₃ and two alkanes, which it binds too weakly or not at all. In rev-vdW-DF2, 7 differences between them of over 0.2 eV (0.61 on average) were 25% off, and 100% had the right sign. So rev-vdW-DF2 missed our pass mark (0.2 eV and 25%, with differences under 50% off and 85% right in sign). Trends between faces are barely tested. No measured case had a halogen, a precursor or a large ligand, or was on Mo or a compound."], "members": [{"member": "Al₃Ti(110)", "rev-vdW-DF2": 0.95, "r²SCAN+rVV10": 1.06, "optB88-vdW": 0.92, "RPBE": 1.36}, {"member": "C49-TiSi₂(021)", "note": "CH3C(CH3)O* moves an atom of the slab by 0.86 Å, so it doesn't simply lie on the face as that was cut.", "rev-vdW-DF2": 0.51, "r²SCAN+rVV10": 0.58, "optB88-vdW": 0.53, "RPBE": 0.68}, {"member": "C54-TiSi₂(111)", "rev-vdW-DF2": 0.46, "r²SCAN+rVV10": 0.51, "optB88-vdW": 0.47, "RPBE": 0.69}, {"member": "C54-TiSi₂(131)", "rev-vdW-DF2": 0.44, "r²SCAN+rVV10": 0.49, "optB88-vdW": 0.48, "RPBE": 0.81}, {"member": "Co(0001)", "rev-vdW-DF2": 0.31, "r²SCAN+rVV10": 0.34, "optB88-vdW": 0.4, "RPBE": 0.58}, {"member": "Cu(111)", "rev-vdW-DF2": 0.55, "r²SCAN+rVV10": 0.63, "optB88-vdW": 0.6, "RPBE": 0.22}, {"member": "Ir(111)", "rev-vdW-DF2": -0.27, "r²SCAN+rVV10": -0.34, "optB88-vdW": -0.19, "RPBE": -0.04}, {"member": "Mo(110)", "rev-vdW-DF2": 0.02, "r²SCAN+rVV10": -0.02, "optB88-vdW": 0.09, "RPBE": 0.21}, {"member": "Ni(111)", "rev-vdW-DF2": 0.26, "r²SCAN+rVV10": 0.39, "optB88-vdW": 0.34, "RPBE": 0.52}, {"member": "Pt(111)", "rev-vdW-DF2": -0.49, "r²SCAN+rVV10": -0.42, "optB88-vdW": -0.44, "RPBE": -0.82}, {"member": "Rh(111)", "rev-vdW-DF2": -0.1, "r²SCAN+rVV10": -0.17, "optB88-vdW": -0.01, "RPBE": 0.15}, {"member": "Ru(0001)", "rev-vdW-DF2": 0.11, "r²SCAN+rVV10": 0.09, "optB88-vdW": 0.22, "RPBE": 0.39}, {"member": "TiN(100)", "rev-vdW-DF2": 1.31, "r²SCAN+rVV10": 1.14, "optB88-vdW": 1.21, "RPBE": 1.56}, {"member": "Ti₅Si₃(0001)", "note": "CH3CH(CH3)O* has no spin in r²SCAN+rVV10, which would make the slab a stronger magnet. Its energy includes rev-vdW-DF2's change with spin less the clean slab's, of -0.03 eV. CH3CH(CH3)O* had the program's warning on its electronic state: unconfirmed state. CH3C(CH3)O* has no spin in r²SCAN+rVV10, which would make the slab a stronger magnet. Its energy includes rev-vdW-DF2's change with spin less the clean slab's, of -0.03 eV. CH3C(CH3)O* had the program's warning on its electronic state: unconfirmed state. H* has no spin in r²SCAN+rVV10, which would make the slab a stronger magnet. Its energy includes rev-vdW-DF2's change with spin less the clean slab's, of -0.03 eV. H* had the program's warning on its electronic state: changed order, unconfirmed state.", "rev-vdW-DF2": -0.48, "r²SCAN+rVV10": -0.49, "optB88-vdW": -0.45, "RPBE": -0.42}, {"member": "W(110)", "rev-vdW-DF2": -0.12, "r²SCAN+rVV10": -0.24, "optB88-vdW": -0.04, "RPBE": 0.04}, {"member": "γ-TiAl(110)", "rev-vdW-DF2": 0.1, "r²SCAN+rVV10": 0.16, "optB88-vdW": 0.09, "RPBE": 0.62}], "agreement": {"margin": 0.05, "all methods but RPBE": {"on_each_member's_sign": {"agree": 13, "disagree": 0, "too_close_to_tell": 3}, "on_each_pair's_order": {"agree": 111, "disagree": 1, "too_close_to_tell": 8}}, "all methods": {"on_each_member's_sign": {"agree": 12, "disagree": 1, "too_close_to_tell": 3}, "on_each_pair's_order": {"agree": 102, "disagree": 11, "too_close_to_tell": 7}}, "r²SCAN+rVV10 against rev-vdW-DF2": {"on_each_member's_sign": {"agree": 15, "disagree": 0, "too_close_to_tell": 1}, "on_each_pair's_order": {"agree": 113, "disagree": 0, "too_close_to_tell": 7}, "mean_difference": 0.00937, "mean_absolute_difference_as_percent_of_the_mean_size": 17.7, "mean_absolute_difference_in_changes_between_members_as_percent_of_their_mean_size": 17.5}, "optB88-vdW against rev-vdW-DF2": {"on_each_member's_sign": {"agree": 13, "disagree": 0, "too_close_to_tell": 3}, "on_each_pair's_order": {"agree": 111, "disagree": 0, "too_close_to_tell": 9}, "mean_difference": 0.0412, "mean_absolute_difference_as_percent_of_the_mean_size": 14.5, "mean_absolute_difference_in_changes_between_members_as_percent_of_their_mean_size": 10.7}, "RPBE against rev-vdW-DF2": {"on_each_member's_sign": {"agree": 12, "disagree": 1, "too_close_to_tell": 3}, "on_each_pair's_order": {"agree": 103, "disagree": 8, "too_close_to_tell": 9}, "mean_difference": 0.187, "mean_absolute_difference_as_percent_of_the_mean_size": 66.5, "mean_absolute_difference_in_changes_between_members_as_percent_of_their_mean_size": 41.7}}}, {"quantity": "the barrier, as the rise from the reactants to the highest of them, the top and the products, in eV", "methods_and_checks": ["Plane-wave PAW DFT. rev-vdW-DF2 made the structures and vibrations, from starts that learned potentials proposed, and r²SCAN+rVV10, optB88-vdW and RPBE are single points on those structures. optB88-vdW is close kin to rev-vdW-DF2, so their agreement shows little, and RPBE has no dispersion, so it binds large fragments too weakly. A star marks what is adsorbed. Each fragment is alone in its cell on a clean face, where a film that grows is crowded and rough. Energies are electronic, with no zero-point energy unless they say so. Against 15 barriers of small molecules on Ru, Rh, Ir and NiAl, derived from measurements (three are those of functionals that match molecular beams, one of them RPBE), the mean absolute error was 0.41 eV (46% of the mean size) in rev-vdW-DF2, 0.50 (55%) in r²SCAN+rVV10, 0.35 (39%) in optB88-vdW and 0.16 (18%) in RPBE. On average rev-vdW-DF2 put the 7 from the gas 0.56 eV (77%) too low, the 5 splittings on the surface 0.29 eV (31%) too low and the 3 recombinations 0.28 eV (22%) too high. In rev-vdW-DF2, 29 differences between them of over 0.2 eV (0.87 on average) were 58% off, and 86% had the right sign. So rev-vdW-DF2 missed our pass mark (0.2 eV and 25%, with differences under 50% off and 85% right in sign). RPBE met it. Trends between faces are barely tested. No measured case had a halogen, a precursor or a large ligand, or was on Mo or a silicide."], "members": [{"member": "Al₃Ti(110)", "rev-vdW-DF2": 1.61, "r²SCAN+rVV10": 1.72, "optB88-vdW": 1.67, "RPBE": 1.72}, {"member": "C49-TiSi₂(021)", "note": "CH3C(CH3)O* moves an atom of the slab by 0.86 Å, so it doesn't simply lie on the face as that was cut.", "rev-vdW-DF2": 1.58, "r²SCAN+rVV10": 1.72, "optB88-vdW": 1.61, "RPBE": 1.56}, {"member": "C54-TiSi₂(111)", "rev-vdW-DF2": 1.33, "r²SCAN+rVV10": 1.44, "optB88-vdW": 1.36, "RPBE": 1.28}, {"member": "C54-TiSi₂(131)", "rev-vdW-DF2": 1.1, "r²SCAN+rVV10": 1.12, "optB88-vdW": 1.14, "RPBE": 1.25}, {"member": "Co(0001)", "rev-vdW-DF2": 0.87, "r²SCAN+rVV10": 0.99, "optB88-vdW": 0.98, "RPBE": 1.12}, {"member": "Cu(111)", "rev-vdW-DF2": 1.13, "r²SCAN+rVV10": 1.18, "optB88-vdW": 1.18, "RPBE": 1.15}, {"member": "Ir(111)", "rev-vdW-DF2": 0.25, "r²SCAN+rVV10": 0.25, "optB88-vdW": 0.28, "RPBE": 0.2}, {"member": "Mo(110)", "rev-vdW-DF2": 0.81, "r²SCAN+rVV10": 0.83, "optB88-vdW": 0.9, "RPBE": 0.97}, {"member": "Ni(111)", "rev-vdW-DF2": 0.86, "r²SCAN+rVV10": 0.96, "optB88-vdW": 0.96, "RPBE": 1.05}, {"member": "Pt(111)", "rev-vdW-DF2": 0.22, "r²SCAN+rVV10": 0.34, "optB88-vdW": 0.23, "RPBE": 0.04}, {"member": "Rh(111)", "rev-vdW-DF2": 0.6, "r²SCAN+rVV10": 0.58, "optB88-vdW": 0.69, "RPBE": 0.77}, {"member": "Ru(0001)", "rev-vdW-DF2": 0.77, "r²SCAN+rVV10": 0.79, "optB88-vdW": 0.86, "RPBE": 0.96}, {"member": "TiN(100)", "rev-vdW-DF2": 1.33, "r²SCAN+rVV10": 1.38, "optB88-vdW": 1.32, "RPBE": 1.56}, {"member": "Ti₅Si₃(0001)", "note": "CH3CH(CH3)O* has no spin in r²SCAN+rVV10, which would make the slab a stronger magnet. Its energy includes rev-vdW-DF2's change with spin less the clean slab's, of -0.03 eV. CH3CH(CH3)O* had the program's warning on its electronic state: unconfirmed state. CH3C(CH3)O* has no spin in r²SCAN+rVV10, which would make the slab a stronger magnet. Its energy includes rev-vdW-DF2's change with spin less the clean slab's, of -0.03 eV. CH3C(CH3)O* had the program's warning on its electronic state: unconfirmed state. H* has no spin in r²SCAN+rVV10, which would make the slab a stronger magnet. Its energy includes rev-vdW-DF2's change with spin less the clean slab's, of -0.03 eV. H* had the program's warning on its electronic state: changed order, unconfirmed state. The top has no spin in r²SCAN+rVV10, which would make the slab a stronger magnet. Its energy includes rev-vdW-DF2's change with spin less the clean slab's, of -0.02 eV. The top had the program's warning on its electronic state: unconfirmed state. ", "rev-vdW-DF2": 1.05, "r²SCAN+rVV10": 1.13, "optB88-vdW": 1.12, "RPBE": 1.12}, {"member": "W(110)", "rev-vdW-DF2": 0.83, "r²SCAN+rVV10": 0.82, "optB88-vdW": 0.94, "RPBE": 0.98}, {"member": "γ-TiAl(110)", "rev-vdW-DF2": 1.57, "r²SCAN+rVV10": 1.66, "optB88-vdW": 1.63, "RPBE": 1.98}], "agreement": {"margin": 0.05, "all methods but RPBE": {"on_each_member's_sign": {"agree": 16, "disagree": 0}, "on_each_pair's_order": {"agree": 105, "disagree": 0, "too_close_to_tell": 15}}, "all methods": {"on_each_member's_sign": {"agree": 15, "disagree": 0, "too_close_to_tell": 1}, "on_each_pair's_order": {"agree": 101, "disagree": 5, "too_close_to_tell": 14}}, "r²SCAN+rVV10 against rev-vdW-DF2": {"on_each_member's_sign": {"agree": 16, "disagree": 0}, "on_each_pair's_order": {"agree": 105, "disagree": 0, "too_close_to_tell": 15}, "mean_difference": 0.0625, "mean_absolute_difference_as_percent_of_the_mean_size": 6.7, "mean_absolute_difference_in_changes_between_members_as_percent_of_their_mean_size": 12.4}, "optB88-vdW against rev-vdW-DF2": {"on_each_member's_sign": {"agree": 16, "disagree": 0}, "on_each_pair's_order": {"agree": 107, "disagree": 0, "too_close_to_tell": 13}, "mean_difference": 0.06, "mean_absolute_difference_as_percent_of_the_mean_size": 6.2, "mean_absolute_difference_in_changes_between_members_as_percent_of_their_mean_size": 8.6}, "RPBE against rev-vdW-DF2": {"on_each_member's_sign": {"agree": 15, "disagree": 0, "too_close_to_tell": 1}, "on_each_pair's_order": {"agree": 101, "disagree": 0, "too_close_to_tell": 19}, "mean_difference": 0.112, "mean_absolute_difference_as_percent_of_the_mean_size": 15.1, "mean_absolute_difference_in_changes_between_members_as_percent_of_their_mean_size": 32.7}}}]}